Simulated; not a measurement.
{"formula": "VMnNi4", "space_group": "C2/m", "property": "electric field gradients and quadrupole couplings", "method": {"name": "r²SCAN", "program": "our DFT code", "known_error": "In our tests on 74 crystals, none a known magnet or with a U, 83 quadrupole couplings lay typically 10% from the measured ones, but small ones can be far off, and in four salts with nearly degenerate d orbitals Fe's Mössbauer splittings were mostly 1.6 to 3 times too large."}, "notes": ["The gradients are for atoms at rest. Vzz is the tensor's principal value of largest size. A coupling is the size of eQVzz/h, for the isotope's tabulated quadrupole moment Q (Stone, IAEA, INDC(NDS)-0833, 2021). A site's number counts its element's sites in the structure's order.", "The gradients are those of the magnetic state, whose order, uneven filling of the orbitals or slight distortion can give a site a gradient or an asymmetry that the structure's symmetry forbids. Where it makes a site's atoms differ, the largest is given. An NQR line leaves out the hyperfine field of that order, which would split it.", "The remaining notes are on the crystal's structure and ground state.", "r²SCAN can give a metal moments that are too large, or that the real one lacks, and can choose the wrong order."], "caution": "Some of these results are doubtful; see the notes after them.", "values": {"sites": {"V": {"Vzz_1e21_V_per_m2": -1.17, "asymmetry": 0.88, "Vzz_axis": "at 82° to its shortest bond (to Mn)", "isotope": "51V", "quadrupole_coupling_size_MHz": 1.48, "highest_NQR_line_MHz": 0.29}, "Mn": {"Vzz_1e21_V_per_m2": 2.05, "asymmetry": 0.3, "isotope": "55Mn", "quadrupole_coupling_size_MHz": 16.3, "highest_NQR_line_MHz": 4.82}, "Ni1": {"Vzz_1e21_V_per_m2": 1.48, "asymmetry": 0.54, "isotope": "61Ni", "quadrupole_coupling_size_MHz": 5.8, "highest_NQR_line_MHz": 3.03}, "Ni2": {"Vzz_1e21_V_per_m2": 1.7, "asymmetry": 0.85, "isotope": "61Ni", "quadrupole_coupling_size_MHz": 6.67, "highest_NQR_line_MHz": 3.72}}}, "structure": {"cell": {"a": 4.353, "b": 7.582, "c": 4.343, "beta": 109.74}, "sites": [["V", "2a", 0, 0, 0], ["Mn", "2d", 0, 0.5, 0.5], ["Ni", "4g", 0, 0.3304, 0], ["Ni", "4h", 0, 0.1689, 0.5]], "relaxed_in": "r²SCAN", "starting_structure": "a calculated one from the Alexandria database"}, "ground_state": {"method": "r²SCAN", "program": "our DFT code", "energy_above_hull_meV_per_atom": 88, "magnetic_order": "ferrimagnetic"}, "notes_on_the_results": {"notes": ["By Löwdin's projections, V's d orbitals hold 3.96 electrons, and dxy + dx²−y² − (dxz + dyz)/2 − dz² is −0.01, with z along the axis of Vzz. These counts move charge from anions to cations, so they compare only between sites with like neighbours, and to about 0.03 electron. A positive imbalance makes Vzz more positive, but uneven p orbitals, which aren't counted, often outweigh it.", "The gradient at Ni1 and Ni2 is less sure than the known error says. In our repeats of gradients over 0.3 × 10²¹ V/m² that passed our other checks, our DFT code's and VASP's sizes differed by over a quarter at 17 of 48 sites of Ni and 12 of 44 of Ir, against 4% of all others.", "At Mn, Ni1 and Ni2, a coarser mesh of k-points may change the gradient by up to a quarter, or by 0.04 × 10²¹ V/m² where it is small.", "Where the asymmetry is near 1, Vzz's sign and axis say little."]}, "run_times": {"this_property": ["Our DFT code, r²SCAN single point with electric field gradients, 2 runs (6 atoms, spin-polarised): 1.7 min (2,700 k-points) and 3.9 min (6,144 k-points) on 16 vCPUs (AMD EPYC).", "Our DFT code, r²SCAN single point (6 atoms, 1,440 k-points, spin-polarised): 57 s on 16 vCPUs (AMD EPYC).", "Together these used 1.8 vCPU-hours."]}}